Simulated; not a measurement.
{"what": "The passage of one Cu atom through monolayer 1H-MoTe₂ with no defect.", "series": ["Metals through monolayer 1H-MoTe₂ with no defect (the metal changes)", "Cu through openings in monolayer 1H-MoTe₂ (the opening changes)", "Cu through sheets with no defect (the sheet changes)"], "method": "Plane-wave PAW DFT in our DFT code, with a smooth cutoff about 450 eV, Gaussian smearing of 0.01 eV, a dipole correction and a search for lower electronic states at each minimum and top. Structures, and every value that names no other method, are from r²SCAN+rVV10 on Γ alone, at its own lattice constant. The values of HSE06+rVV10, rev-vdW-DF2, RPBE are single points at those structures, and not their own minima or saddles. HSE06's rVV10 has our DFT code's own fitted damping. RPBE has no dispersion. Each value under energies includes the change that r²SCAN+rVV10 gave on a Γ-centred 3×3 k-mesh. The periodic cell is neutral, with one guest, and the sheet free-standing, with no substrate, metal film or field. Energies are static, with no zero-point or thermal terms, and with collinear spin and no spin–orbit coupling.", "search": "The learned potential PET-MAD-S 1.6 proposed the structures: it dropped the atom on up to ten spots of each face (or of one, where they're alike) and put it at 16 random places in the sheet, all within 2.6 Å of the cell's middle, and relaxed 7 ways through, of which 2 had their minima relaxed in DFT. The minima and tops given here were then relaxed in r²SCAN+rVV10, with every atom free and the cell fixed, the tops by a climbing elastic band. The atom was also dropped on any of the usual sites that those lacked in r²SCAN+rVV10 itself. The path is the lowest over all those hops, which may be joined through copies by symmetry. Hops that looked far lower than the highest weren't climbed. No path was tried on which the atom stays behind in place of one of the sheet's, so a lower route may exist.", "lab_check": "The barriers are unchecked, as we found no measured one for a metal's passage through a known opening. Against related measurements, mostly on supported sheets or bulk crystals, r²SCAN+rVV10 missed two of our marks. Taking a top under the free atom's energy plus 0.3 eV as passable, it gave 4 of 5 reported outcomes (3 of them inferred with DFT's help), but not the only one that was blocked, Au at bilayer silica. For K on graphene it gave a binding 46% (0.46 eV) stronger, and a height just over 7% lower, than those on graphite, against marks of 25% and 7%. It met our marks on 6 bond lengths in graphene's holes (1.2% off on average; 4 are EXAFS fits of N-doped carbon powders) and on adatoms' sites and magnetism (5 of 6 right, but not Co's site).", "known_errors": "The search can miss a lower path or minimum. A second one, with other random starts and twice the effort, moved 5 of 58 random cases' barriers by over 0.1 eV: one down by 0.4 eV (53%), and four up by 8 to 14%. Another learned potential led DFT to a barrier over 0.1 eV lower in 2 of 27 (by 4 to 5%), and to such a deeper minimum in 1 of 28 (by 7% of its binding). Cells about twice as large moved 10 barriers by 0.05 eV on average (1.5% of their mean, but 45% of the smallest), and their binding energies by up to 7%, though the cases that depend most on the k-mesh weren't among them. In 4 cases VASP, on the same structures, differed by up to 0.02 eV in the barrier (at most 8%) and up to 0.13 eV in the binding energy (29% of that one).", "definitions": "A minimum counts if the guest has pulled none of the sheet's atoms from its place, or else only where no other was found. A landing is the lowest such one that an atom dropped from that side relaxed into, which can lie within the sheet, or at which the proposed paths stopped at over 2.3 Å from the middle on that side, if the way from there has the same top. A barrier is the path's top over that landing, so it leaves out the energy to get away again afterwards. The binding energy is the free atom's and the empty sheet's, less that of the deepest minimum that counts, which needn't lie on the path. A height is over the sheet's middle plane, as that lies about the atom. The solid metal is fcc Cu.", "empty_sheet": {"cell": "Mo21Te42", "unstrained_lattice_constant_A": 3.54, "faces_are_alike": true, "widest_straight_channel_radius_to_the_nuclei_A": 2.04, "cell_moment_muB": {"r²SCAN+rVV10": 0.0, "HSE06+rVV10": 0.0, "rev-vdW-DF2": 0.0, "RPBE": 0.0}, "highest_filled_and_lowest_empty_level_from_the_upper_vacuum_eV": {"r²SCAN+rVV10": [-5.07, -3.9], "HSE06+rVV10": [-5.31, -3.77]}}, "free_atom_moment_muB": {"r²SCAN+rVV10": 1.0, "HSE06+rVV10": 1.0, "rev-vdW-DF2": 1.0, "RPBE": 1.0}, "outcome": "A trap lies on the path, out of which the atom has to climb about 1.0 eV in r²SCAN+rVV10, more than the barrier from above.", "energies": {"barrier_from_above_eV": {"r²SCAN+rVV10": 0.59, "HSE06+rVV10": 0.51, "rev-vdW-DF2": 0.66, "RPBE": 0.7}, "binding_energy_eV": {"r²SCAN+rVV10": 2.14, "HSE06+rVV10": 1.68, "rev-vdW-DF2": 1.58, "RPBE": 0.84}, "top_over_the_free_atom_eV": {"r²SCAN+rVV10": -1.17, "HSE06+rVV10": -0.98, "rev-vdW-DF2": -0.64, "RPBE": -0.06}, "top_over_the_deepest_minimum_eV": {"r²SCAN+rVV10": 0.97, "HSE06+rVV10": 0.69, "rev-vdW-DF2": 0.94, "RPBE": 0.79}, "deepest_minimum_over_the_solid_metal_eV": {"r²SCAN+rVV10": 2.0}, "top_over_the_solid_metal_eV": {"r²SCAN+rVV10": 2.97}}, "agreement": {"barrier_from_above": "The 4 functionals span 0.19 eV (32% of r²SCAN+rVV10's value), and agree on the sign.", "binding_energy": "The 4 functionals span 1.30 eV (61% of r²SCAN+rVV10's value), and agree on the sign.", "top_over_the_free_atom": "The 4 functionals span 1.11 eV (95% of r²SCAN+rVV10's value), and agree on the sign."}, "landing_from_above": {"height_A": 2.9, "nearest_neighbours_A": {"Te": [2.46, 2.46, 2.46], "Mo": [2.89]}, "guest_hirshfeld_moment_muB": 0.16, "guest_bader_charge_e": 0.16, "largest_move_of_a_sheet_atom_A": 0.14, "cell_moment_muB": {"r²SCAN+rVV10": 1.0, "HSE06+rVV10": 1.0, "rev-vdW-DF2": 1.0, "RPBE": 1.0}, "highest_filled_and_lowest_empty_level_from_the_upper_vacuum_eV": {"r²SCAN+rVV10": [-4.1, -3.83], "HSE06+rVV10": [-4.31, -3.68]}}, "deepest_minimum": {"height_A": -0.74, "nearest_neighbours_A": {"Mo": [2.44, 2.44, 2.44], "Te": [2.45, 2.47, 2.47]}, "guest_hirshfeld_moment_muB": 0.06, "guest_bader_charge_e": -0.14, "largest_move_of_a_sheet_atom_A": 0.3, "cell_moment_muB": {"r²SCAN+rVV10": 1.0, "HSE06+rVV10": 1.0, "rev-vdW-DF2": 1.0, "RPBE": 1.0}, "highest_filled_and_lowest_empty_level_from_the_upper_vacuum_eV": {"r²SCAN+rVV10": [-4.55, -4.26], "HSE06+rVV10": [-4.94, -4.1]}}, "top_of_the_path": {"height_A": 2.51, "nearest_neighbours_A": {"Te": [2.38, 2.39, 2.39]}, "guest_hirshfeld_moment_muB": 0.02, "guest_bader_charge_e": 0.23, "largest_move_of_a_sheet_atom_A": 0.28, "cell_moment_muB": {"r²SCAN+rVV10": 1.0, "HSE06+rVV10": 1.0, "rev-vdW-DF2": 1.0, "RPBE": 1.0}, "highest_filled_and_lowest_empty_level_from_the_upper_vacuum_eV": {"r²SCAN+rVV10": [-4.27, -3.85], "HSE06+rVV10": [-4.69, -3.73]}, "energy_of_bending_the_sheet_alone_eV": 0.72}, "path": {"about": "From above to below, in r²SCAN+rVV10, without the finer mesh. Energies count from the landing from above, and the images' include the smearing's entropy.", "steps": [{"minimum_eV": 0.0, "height_A": 2.9, "nearest_neighbours_A": {"Te": [2.46, 2.46, 2.46], "Mo": [2.89]}}, {"hop": "climbed", "top_eV": 0.41, "images_height_A": [2.9, 3.31, 3.51, 3.45, 3.33], "images_eV": [0.0, 0.25, 0.41, 0.32, 0.2], "images_cell_moment_muB": [1.0, 1.0, 1.0, 1.0, 1.0]}, {"minimum_eV": 0.2, "height_A": 3.33, "nearest_neighbours_A": {"Te": [2.57, 2.57, 2.57]}}, {"hop": "climbed", "top_eV": 0.56, "images_height_A": [3.33, 2.51, 1.78, 1.24, 0.75, 0.33, -0.36, -0.74], "images_eV": [0.2, 0.56, 0.3, -0.13, -0.39, -0.25, -0.26, -0.39], "images_cell_moment_muB": [1.0, 1.0, 1.0, 1.0, 1.0, 1.0, 1.0, 1.0], "its_dips_relaxed": [{"minimum_eV": -0.39, "height_A": 0.74, "nearest_neighbours_A": {"Mo": [2.44, 2.44, 2.44], "Te": [2.45, 2.47, 2.47]}}]}, {"minimum_eV": -0.39, "height_A": -0.74, "nearest_neighbours_A": {"Mo": [2.44, 2.44, 2.44], "Te": [2.45, 2.47, 2.47]}}, {"hop": "climbed", "top_eV": 0.56, "images_height_A": [-0.74, -1.0, -1.32, -1.63, -2.05, -2.51, -2.96, -3.33], "images_eV": [-0.39, -0.31, -0.03, 0.23, 0.42, 0.56, 0.38, 0.2], "images_cell_moment_muB": [1.0, 1.0, 1.0, 1.0, 1.0, 1.0, 1.0, 1.0]}, {"minimum_eV": 0.2, "height_A": -3.33, "nearest_neighbours_A": {"Te": [2.57, 2.57, 2.57]}}, {"hop": "a copy of another by symmetry", "top_eV": 0.41, "images_height_A": [-3.33, -3.45, -3.51, -3.31, -2.9], "images_eV": [0.2, 0.32, 0.41, 0.25, 0.0], "images_cell_moment_muB": [1.0, 1.0, 1.0, 1.0, 1.0]}, {"minimum_eV": 0.0, "height_A": -2.9, "nearest_neighbours_A": {"Te": [2.46, 2.46, 2.46], "Mo": [2.89]}}], "higher_paths_tops_eV": [0.87]}, "structures": {"about": "Cartesian positions in Å, from r²SCAN+rVV10, of the guest and of 24 of the sheet's atoms about its way.", "cell": [[15.928, 3.065, 0.0], [-10.619, 12.261, 0.0], [0.0, 0.0, 18.0]], "empty": ["Mo 0.00 2.04 0.00", "Te 1.77 1.02 1.80", "Te 1.77 1.02 -1.80", "Te 0.00 4.09 1.80", "Te 0.00 4.09 -1.80", "Mo 3.54 2.04 0.00", "Mo -3.54 -4.09 0.00", "Mo -5.31 -1.02 0.00", "Te -3.54 -2.04 1.80", "Te -3.54 -2.04 -1.80", "Te -5.31 1.02 1.80", "Te -5.31 1.02 -1.80", "Mo 0.00 -4.09 0.00", "Mo -1.77 -1.02 0.00", "Te 0.00 -2.04 1.80", "Te 0.00 -2.04 -1.80", "Mo -3.54 2.04 0.00", "Te -1.77 1.02 1.80", "Te -1.77 1.02 -1.80", "Te -3.54 4.09 1.80", "Te -3.54 4.09 -1.80", "Mo 1.77 -1.02 0.00", "Te 3.54 -2.04 1.80", "Te 3.54 -2.04 -1.80"], "landing_from_above": ["Cu -1.77 -1.02 2.97", "Mo 0.05 2.06 0.01", "Te 1.80 1.04 1.82", "Te 1.77 1.02 -1.80", "Te 0.02 4.12 1.79", "Te 0.00 4.08 -1.80", "Mo 3.53 2.04 -0.01", "Mo -3.52 -4.14 0.01", "Mo -5.35 -0.98 0.01", "Te -3.66 -2.11 1.83", "Te -3.52 -2.04 -1.73", "Te -5.34 1.04 1.82", "Te -5.31 1.02 -1.81", "Mo -0.01 -4.14 0.01", "Mo -1.77 -1.02 0.08", "Te 0.12 -2.11 1.83", "Te -0.01 -2.03 -1.73", "Mo -3.60 2.06 0.01", "Te -1.77 1.16 1.84", "Te -1.77 1.01 -1.73", "Te -3.56 4.12 1.79", "Te -3.55 4.08 -1.80", "Mo 1.81 -0.98 0.01", "Te 3.58 -2.04 1.79", "Te 3.54 -2.03 -1.80"], "deepest_minimum": ["Cu 0.00 -0.02 -0.83", "Mo -0.01 2.30 -0.07", "Te 1.75 1.02 1.67", "Te 1.91 1.13 -1.90", "Te 0.00 4.14 1.86", "Te 0.00 4.23 -1.89", "Mo 3.59 2.07 -0.01", "Mo -3.55 -4.07 0.00", "Mo -5.32 -1.07 0.01", "Te -3.60 -2.07 1.86", "Te -3.68 -2.12 -1.90", "Te -5.31 1.00 1.81", "Te -5.36 1.00 -1.77", "Mo 0.01 -4.16 -0.01", "Mo -2.03 -1.13 -0.07", "Te 0.01 -1.99 1.63", "Te 0.00 -2.22 -1.91", "Mo -3.60 2.07 -0.01", "Te -1.76 1.01 1.67", "Te -1.91 1.12 -1.89", "Te -3.53 4.08 1.81", "Te -3.55 4.12 -1.78", "Mo 2.04 -1.13 -0.07", "Te 3.60 -2.07 1.86", "Te 3.68 -2.12 -1.91"], "top_of_the_path": ["Cu -0.05 0.01 2.60", "Mo 0.00 2.06 0.11", "Te 1.94 1.12 1.89", "Te 1.74 1.01 -1.69", "Te -0.02 4.13 1.84", "Te -0.02 4.02 -1.75", "Mo 3.59 2.07 -0.01", "Mo -3.52 -4.11 0.01", "Mo -5.35 -1.06 -0.01", "Te -3.57 -2.07 1.82", "Te -3.48 -2.03 -1.74", "Te -5.38 1.03 1.75", "Te -5.31 1.00 -1.81", "Mo 0.02 -4.16 0.00", "Mo -1.69 -1.12 0.12", "Te 0.06 -2.29 1.93", "Te 0.04 -2.06 -1.72", "Mo -3.66 2.23 -0.02", "Te -2.01 1.11 1.83", "Te -1.81 1.00 -1.64", "Te -3.59 4.19 1.83", "Te -3.55 4.16 -1.87", "Mo 1.78 -1.03 0.11", "Te 3.58 -2.06 1.84", "Te 3.50 -2.00 -1.75"]}, "run_times": ["relaxation with r²SCAN+rVV10 in our DFT code (3 atoms): 9 s on 8 vCPUs (AMD EPYC).", "starting structures, relaxed by the learned potential PET-MAD-S 1.6 (63 atoms): 33 s on 4 vCPUs (AMD EPYC).", "r²SCAN+rVV10 relaxations in our DFT code, with searches for lower electronic states, 11 runs (63 to 64 atoms): 115 to 340 s each on 16 vCPUs (AMD EPYC).", "a search for resting places and paths, by the learned potential PET-MAD-S 1.6 (64 atoms): 389 s on 8 vCPUs (Intel Xeon).", "r²SCAN+rVV10 climbing elastic band in our DFT code, with a search for lower electronic states at its top, 8 runs (64 atoms): 501 to 1,617 s each on 16 vCPUs (AMD EPYC).", "single points in our DFT code, with searches for lower electronic states, by r²SCAN+rVV10, rev-vdW-DF2, RPBE, 5 runs (1 to 64 atoms): 31 to 572 s each on 16 vCPUs (AMD EPYC).", "HSE06+rVV10 single point in our DFT code, started from r²SCAN+rVV10's, with searches for lower electronic states, 5 runs (1 to 64 atoms): 22 to 93 s each on one H200.", "single points in our DFT code, with searches for lower electronic states, by r²SCAN+rVV10 (63 atoms): 112 s on 16 vCPUs (AMD EPYC).", "r²SCAN+rVV10 relaxation of the solid metal in our DFT code (1 atoms): 8 s on 8 vCPUs (AMD EPYC)."]}